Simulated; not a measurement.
{"formula": "OsBr2F2", "space_group": "Cmmm", "property": "magnetocrystalline anisotropy and orbital moments", "method": {"name": "r²SCAN with spin–orbit coupling, in the projected form, by second variation, and then self-consistently", "program": "dft", "known_error": "Our tests hardly cover such a crystal, and so don't give its error. r²SCAN has no unique form for spins that can tilt. On 60 random magnets with small cells, in the DFT code but with older PAW data and coarser k-meshes, the spin–orbit part in its multicollinear form, which we trust less, differed from the projected form's by a median of 21%, and had the other sign for 6."}, "notes": ["In the calculated order, spins are opposed in all of the Os–Os pairs at 3.71 Å and in none at 5.14 Å. The real crystal's pattern can be another.", "With 4d and 5d ions we have set three insulators against measurements, whose sizes are uncertain by a factor of two or three. For SrRu₂O₆ and NaOsO₃ r²SCAN gave the measured easy axis, but a smaller size, by up to about five times, or fifteen with canting left out. For (NH₄)₂ReF₆, with rubidium standing in for its ammonium, it gave about twice the size that a powder's susceptibility suggests, and the other sign.", "The anisotropy is for 0 K, and includes the dipolar energy. We haven't tested the orbital moments against measurements.", "The remaining notes are on the crystal's structure and ground state.", "Without a U, the gap in r²SCAN+rVV10 of a compound with moments on an open d shell can be several times too narrow.", "The magnetic orders were compared without spin–orbit coupling, which is strong on Os, and can change which is lowest.", "r²SCAN+rVV10 can choose the wrong magnetic order, or give one to a crystal that really has none."], "caution": "The crystal's structure or ground state is in some doubt; see the notes after the results.", "values": {"anisotropy_constant_MJ_per_m3": 2.53, "anisotropy_energy_meV_per_magnetic_atom": 1.6, "easy_axis": "c", "hard_axis": "a", "direction_is_clear_of_the_known_error": null, "orbital_moments_μB": {"spins along c": {"Os": 0.064, "F": 0.018}, "spins along b": {"Os": 0.045, "F": 0.018}}}, "structure": {"cell": {"a": 7.464, "b": 7.078, "c": 3.713}, "sites": [["Os", "2a", 0, 0, 0], ["Br", "4j", 0, 0.2361, 0.5], ["F", "4g", 0.2537, 0, 0]], "relaxed_in": "r²SCAN+rVV10", "starting_structure": "a calculated one, made by putting other elements into a structure from the Materials Project or the Crystallography Open Database and relaxing it with the learned potential PET-OMat"}, "ground_state": {"method": "r²SCAN+rVV10", "program": "dft", "energy_above_hull_meV_per_atom": 0, "magnetic_order": "antiferromagnetic"}, "notes_on_the_results": {"notes": ["These values may be far off, even in sign, since it is an insulator whose Os has 3 of one spin's d orbitals, and 1 of the other's, over 80% full. If its 4d or 5d ion has four d electrons, as its orbitals' occupations suggest, spin–orbit coupling may really cancel the moment.", "Spin–orbit coupling is added to the collinear state by second variation, and then self-consistently. In r²SCAN the spin moments within atomic spheres are Os ±0.91, F ±0.16 μB. Without spin–orbit coupling, and on a rough k-mesh, the gap is about 1.4 eV. With the coupling, the narrowest in the self-consistent runs is 1.02 eV.", "The easiest direction comes out as c. Spins along b cost 1.55 meV per magnetic atom more, and along a, the hardest, 49.00. The barrier between the first two is K = 2.53 MJ/m³, to within about 0.02 from the k-points and their smearing.", "In meV per magnetic atom, the energy along b less that along c is made of +1.63 from spin–orbit coupling in second variation, −0.07 from making it self-consistent and −0.01 from the dipolar fields between the atoms (without a sample's shape). Half the change in each element's spin–orbit energy is Os +1.50, Br −0.02, F −0.01. That splits what two elements cause together equally between them, and would add up to the first part if second order were exact.", "Orbital moments are means over a site's atoms, projected on orthogonalised (Löwdin) atomic orbitals, in second variation, and positive where parallel to the atom's spin.", "The dipolar part is summed over the spin density of the run without spin–orbit coupling. It leaves out each atom's field on itself, taking an atom to be all the points that lie nearest to it.", "In its projected form, r²SCAN sees the spin density only along the direction that is being tested, so a tilt of the spins away from that direction has no exchange field.", "The finest k-mesh has 1,701 points, with a smearing of 0.05 eV. The directions are compared by their free energies at that smearing. The PAW data and the cutoff, of 627 eV, are the defaults of the DFT code.", "The remaining notes are on the crystal's structure and ground state.", "By the formula's charges, its Os has four 5d electrons, and in an octahedron spin–orbit coupling usually leaves such an ion with no moment (J = 0). So the real crystal may well have no moments on Os, and no order of them. In our tests K₂OsBr₆ and Ba₂YIrO₆ kept their moments even with the coupling, though both are really non-magnetic (Warzanowski et al., doi:10.1103/PhysRevB.108.125120, 2023; and Hammerath et al., arXiv:1707.06027, 2017)."]}, "run_times": {"this_property": ["r²SCAN single point (10 atoms, 63 k-points, spin-polarised): 7 s on 8 vCPUs (Intel Xeon).", "NumPy and SciPy, dipolar sum over the spin density: 4 s on 8 vCPUs (Intel Xeon).", "r²SCAN single point with force-theorem magnetic anisotropy, continued from the converged state, 2 runs (10 atoms, 63 k-points, spin-polarised): 61 s (504-point k-mesh for the non-self-consistent bands) and 95 s (1,701-point k-mesh for the non-self-consistent bands) on 8 vCPUs (Intel Xeon).", "r²SCAN+SOC single point, 3 runs (10 atoms, 504 k-points, non-collinear): 83 to 89 s each on 8 vCPUs (Intel Xeon), summing to 4.3 min.", "Together these used 57 vCPU-minutes."]}}